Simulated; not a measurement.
{"formula": "K3AcNp2Se6", "space_group": "C2/m", "property": "electric field gradients and quadrupole couplings", "method": {"name": "r²SCAN+rVV10", "program": "dft", "known_error": "In our tests on 74 crystals, none a known magnet or with a U, 83 quadrupole couplings lay typically 10% from the measured ones, but small ones can be far off, and in four salts with nearly degenerate d orbitals Fe's Mössbauer splittings were mostly 1.6 to 3 times too large."}, "notes": ["The gradients are for atoms at rest. Vzz is the tensor's principal value of largest size. A coupling is the size of eQVzz/h, for the isotope's tabulated quadrupole moment Q (Stone, IAEA, INDC(NDS)-0833, 2021). A site's number counts its element's sites in the structure's order.", "Spin–orbit coupling is left out, which can move the gradients at and beside Np. In our tests it moved some heavy elements' by next to nothing, and Bi's in Bi₂Se₃ by over half.", "We haven't compared a gradient at Ac with measurement, so the known error doesn't cover it.", "The gradients are those of the magnetic state, whose order, uneven filling of the orbitals or slight distortion can give a site a gradient or an asymmetry that the structure's symmetry forbids. Where it makes a site's atoms differ, the largest is given. An NQR line leaves out the hyperfine field of that order, which would split it.", "The remaining notes are on the crystal's structure and ground state.", "A partly filled 5f shell has several states in r²SCAN, and a calculation can end in one that is up to 0.1 eV per atom above the lowest, with another gap and another ranking of the magnetic orders.", "The ground state's moments on neptunium are the spins alone, without the orbital moments that spin–orbit coupling brings. The real moments on neptunium, and their order, may be quite different, or they may vanish.", "r²SCAN puts the filled 5f levels of neptunium too high and the empty ones too low, so the real gap may be much wider than r²SCAN's.", "With spin–orbit coupling a gap in r²SCAN+rVV10 is usually too narrow, so it needn't be nearer the real one than the gap without.", "r²SCAN+rVV10 can choose the wrong magnetic order, or give one to a crystal that really has none."], "caution": "Some of these results are doubtful; see the notes after them.", "structure": {"cell": {"a": 19.721, "b": 4.384, "c": 9.122, "beta": 106.2}, "sites": [["K", "2a", 0, 0, 0], ["K", "4i", 0.3344, 0, 0.6677], ["Ac", "2c", 0, 0, 0.5], ["Np", "4i", 0.3311, 0, 0.163], ["Se", "4i", 0.1635, 0, 0.6111], ["Se", "4i", 0.1753, 0, 0.0615], ["Se", "4i", 0.4888, 0, 0.2562]], "relaxed_in": "r²SCAN+rVV10", "starting_structure": "a calculated one from the Alexandria database"}, "values": {"sites": {"K1": {"Vzz_1e21_V_per_m2": -1.09, "asymmetry": 0.93, "Vzz_axis": "at 46° to its shortest bond (to Se)", "isotope": "39K", "quadrupole_coupling_size_MHz": 1.59, "highest_NQR_line_MHz": 0.905}, "K2": {"Vzz_1e21_V_per_m2": -0.9, "asymmetry": 0.45, "Vzz_axis": "at 41° to its shortest bond (to Se)", "isotope": "39K", "quadrupole_coupling_size_MHz": 1.31, "highest_NQR_line_MHz": 0.674}, "Ac": {"Vzz_1e21_V_per_m2": 10.4, "asymmetry": 0.64}, "Np": {"Vzz_1e21_V_per_m2": null}, "Se1": {"Vzz_1e21_V_per_m2": -2.09, "asymmetry": 0.84}, "Se2": {"Vzz_1e21_V_per_m2": -0.9, "asymmetry": 0.66}, "Se3": {"Vzz_1e21_V_per_m2": 2.9, "asymmetry": 0.82}}}, "ground_state": {"method": "r²SCAN+rVV10", "program": "dft", "energy_above_hull_meV_per_atom": 7, "magnetic_order": "ferromagnetic"}, "notes_on_the_results": {"notes": ["In 10²¹ V/m², Vzz comes out as +8.84 (asymmetry 0.41) at Np. That isn't given as a value, since the f shell may be partly filled, and this calculation can't be relied on for which of its orbitals are filled.", "Where the asymmetry is near 1, Vzz's sign and axis say little."]}, "run_times": {"this_property": ["r²SCAN+rVV10 single point with electric field gradients (12 atoms, 120 k-points, spin-polarised): 1.9 min on 16 vCPUs (Intel Xeon)."]}}